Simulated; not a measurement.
{"formula": "YPO4", "space_group": "Cmcm", "property": "electric field gradients and quadrupole couplings", "method": {"name": "r²SCAN", "program": "dft", "known_error": "In our tests on 74 crystals, 83 quadrupole couplings of various elements lay typically 10% from the measured ones, and within 25% four times in five, though small ones can be far off."}, "notes": ["The gradients are for atoms at rest. Vzz is the tensor's principal value of largest size. A coupling is the size of eQVzz/h, for the isotope's tabulated quadrupole moment Q (Stone, IAEA, INDC(NDS)-0833, 2021). A site's number counts its element's sites in the structure's order.", "The remaining notes are on the crystal's structure and ground state.", "The gap in r²SCAN is typically 20 to 30% too narrow, by our tests."], "caution": "Some of these results are doubtful; see the notes after them.", "structure": {"cell": {"a": 6.907, "b": 6.091, "c": 6.901}, "sites": [["Y", "4c", 0, 0.1373, 0.25], ["P", "4c", 0, 0.6433, 0.25], ["O", "8f", 0, 0.2011, 0.5741], ["O", "8g", 0.178, 0.4928, 0.25]], "relaxed_in": "r²SCAN", "starting_structure": "a calculated one from the Open Quantum Materials Database"}, "values": {"sites": {"Y": {"Vzz_1e21_V_per_m2": -6.02, "asymmetry": 0.92}, "P": {"Vzz_1e21_V_per_m2": 0.82, "asymmetry": 0.37}, "O1": {"Vzz_1e21_V_per_m2": 8.39, "asymmetry": 0.29, "Vzz_axis": "towards a neighbouring P", "isotope": "17O", "quadrupole_coupling_size_MHz": 5.19, "highest_NQR_line_MHz": 1.53}, "O2": {"Vzz_1e21_V_per_m2": 7.29, "asymmetry": 0.66, "Vzz_axis": "towards a neighbouring P", "isotope": "17O", "quadrupole_coupling_size_MHz": 4.51, "highest_NQR_line_MHz": 1.26}}}, "ground_state": {"method": "r²SCAN", "program": "dft", "energy_above_hull_meV_per_atom": 25, "magnetic_order": "none"}, "notes_on_the_results": {"notes": ["By Löwdin's projections, O1's p orbital along the axis of Vzz holds 1.56 electrons, and the two across it 1.77 each on average; O2's p orbital along the axis of Vzz holds 1.57 electrons, and the two across it 1.76 each on average. These counts move charge from anions to cations, so they compare only between sites with like neighbours, and to about 0.03 electron. In our tests such counts followed large changes of a gradient, but not always those of about 10%.", "Where the asymmetry is near 1, Vzz's sign and axis say little.", "The remaining notes are on the crystal's structure and ground state.", "The crystal lies 25 meV per atom above another structure of this formula, a measured one (COD 1530427) in space group I4_1/amd."]}, "run_times": {"this_property": ["r²SCAN single point with electric field gradients (12 atoms, 256 k-points): 5 s on 4 vCPUs (AMD EPYC).", "r²SCAN single point (12 atoms, 256 k-points): 13 s on 4 vCPUs (AMD EPYC).", "Together these used 72 vCPU-seconds."]}}